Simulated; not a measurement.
{"formula": "Na3GaCr2Se6", "space_group": "C2/m", "property": "relaxed structure and formation energy", "method": {"name": "r²SCAN", "program": "dft", "known_error": "On compounds other than oxides and halides in our tests, it missed measured formation enthalpies by 0.06 eV per atom and volumes by 1.6% on average. Its competing phases and elements may have used any of our builds. Put on one zero, their energies agreed within 0.13 meV per atom in nine of ten, but about one magnetic run in fifty ended in another state."}, "notes": ["A learned potential took the relaxation's first steps, and DFT finished it. No distortion of lower symmetry was looked for, except any that an order of spins or orbitals brings, so the crystal may be unstable against one.", "The hull is built from a list of measured and predicted phases of these elements, in the same method. Most of those were relaxed by a learned potential and then loosely by DFT, which in a few left the potential's cell as it was.", "In our tests the cohesive energies of 22 transition metals missed by 0.4 eV per atom on average, and a compound carries its elements' errors in proportion.", "A label such as Na1 counts that element's sites, in the structure's order.", "Our list of phases has no other structure of this formula, so none was compared.", "r²SCAN can choose the wrong magnetic order, or give one to a crystal that really has none."], "caution": "Some of these results are doubtful; see the notes after them.", "structure": {"cell": {"a": 6.536, "b": 11.317, "c": 7.153, "beta": 107.73}, "sites": [["Na", "2a", 0, 0, 0], ["Na", "4g", 0, 0.334, 0], ["Ga", "2d", 0, 0.5, 0.5], ["Cr", "4h", 0, 0.1668, 0.5], ["Se", "4i", 0.2301, 0, 0.7039], ["Se", "8j", 0.2367, 0.3311, 0.7036]], "relaxed_in": "r²SCAN", "before_relaxation": {"source": "a calculated one from the Alexandria database", "space_group": "C2/m", "cell": {"a": 6.575, "b": 11.387, "c": 7.225, "beta": 107.71}, "sites": [["Na", "2a", 0, 0, 0], ["Na", "4g", 0, 0.3345, 0], ["Ga", "2d", 0, 0.5, 0.5], ["Cr", "4h", 0, 0.1668, 0.5], ["Se", "4i", 0.227, 0, 0.7017], ["Se", "8j", 0.2375, 0.3298, 0.7013]]}}, "values": {"formation_energy_eV_per_atom": -1.033, "energy_above_hull_meV_per_atom": 43, "cohesive_energy_eV_per_atom": 3.38, "band_gap_eV": 1.23, "gap_is_direct": false, "least_direct_gap_eV": 1.57, "density_g_per_cm3": 4.72, "volume_Å3_per_atom": 21.0, "magnetic_order": "ferromagnetic", "kind_of_order_is_decided_in_this_method": false, "net_moment_μB_per_formula_unit": 6.0, "dimensions_of_bonding": 3, "is_polar": false, "nearest_neighbours_Å": {"Cr–Se": 2.57, "Ga–Se": 2.61, "Na–Se": 2.95}, "neighbours": {"Na1": "6 Se (2 at 2.95 and 4 at 2.98 Å) [NaSe₆ octahedron, angles 78 to 102°]", "Na2": "6 Se (2 at 2.95 and 4 at 2.98 Å) [NaSe₆ octahedron, angles 78 to 102°]", "Ga": "6 Se at 2.61 Å [GaSe₆ octahedron, angles 86 to 94°]", "Cr": "6 Se at 2.57 Å [CrSe₆ octahedron, angles 86 to 94°]", "Se1": "2 Cr at 2.57 Å, 1 Ga at 2.61 Å and 3 Na (1 at 2.95 and 2 at 2.98 Å)", "Se2": "2 Cr at 2.57 Å, 1 Ga at 2.61 Å and 3 Na (1 at 2.95 and 2 at 2.98 Å)"}, "shortest_distances_of_other_pairs_Å": {"Na–Na": 3.76, "Ga–Cr": 3.77, "Cr–Cr": 3.77}, "lowest_mixture_of_other_formulas": [{"formula": "NaCrSe2", "space_group": "R-3m", "share_of_atoms": 0.667, "formation_energy_eV_per_atom": -1.105, "structure_is_from": "the Materials Project"}, {"formula": "NaGaSe2", "space_group": "I-42d", "share_of_atoms": 0.333, "formation_energy_eV_per_atom": -1.017, "structure_is_by_analogy": true}], "energy_above_that_mixture_meV_per_atom": 43}, "notes_on_the_results": {"notes": ["Through its 6 Se, each Na shares edges with 6 Na, 2 Ga and 4 Cr, and corners with 2 Ga and 4 Cr. Through its 6 Se, Ga shares edges with 6 Na and 6 Cr, and corners with 6 Na. Through its 6 Se, Cr shares edges with 6 Na, 3 Ga and 3 Cr, and corners with 6 Na.", "The formation energy is relative to bcc Na, α-Ga, antiferromagnetic bcc Cr and trigonal Se.", "The magnetic order is undecided, since the lowest states are too close to rank with confidence.", "The band gap runs from the top of the valence bands at Γ in the majority spin to the bottom of the conduction bands at a point near k = (0.33, 1, −0.42) in the other. The least direct gap within one spin lies at Γ. Here k is in the reciprocal axes of the conventional cell.", "Without a U, the gap in r²SCAN of a compound with moments on an open d shell can be several times too narrow."]}, "run_times": {"relaxation_and_ground_state": ["The learned potential PET-OMat, first guess at the structure, which DFT may not use (12 atoms): 9 s on 4 vCPUs (Intel Xeon).", "r²SCAN single point, 15 runs: from 6 s (12 atoms, 3×3×3 k-mesh, light settings) to 31 s (12 atoms, 36 k-points, spin-polarised, light settings) on 4 vCPUs (Intel Xeon), summing to 4.0 min.", "r²SCAN single point, 8 runs (spin-polarised): from 9 s (24 atoms, 18 k-points, light settings) to 56 s (12 atoms, 180 k-points) on 16 vCPUs (Intel Xeon), summing to 3.2 min.", "r²SCAN relaxation, 2 runs (spin-polarised): 11 s (12 atoms, 36 k-points, 5 steps) and 21 s (24 atoms, 24 k-points, 4 steps) on 16 vCPUs (Intel Xeon).", "r²SCAN single point with band energies, 4 runs (12 atoms, 180 k-points, spin-polarised): from 14 s (bands at 22 k-points) to 35 s (bands at 85 k-points) on 16 vCPUs (Intel Xeon), summing to 91 s.", "Together these used 1.7 vCPU-hours."]}}